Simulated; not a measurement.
{"material": "amorphous SiO₂/largely crystalline HfO₂ with an oxide layer of 75% P and 25% In", "family": "dipole layers between amorphous silica and largely crystalline hafnia", "design": {"dopant": "P", "codopant": "In", "share": 25}, "added_cations_1e14_per_cm2": {"In": 1.81, "P": 5.44}, "method": "Learned potentials made this structure. NEP89 quenched the two films, and PET-MAD relaxed them, and then, with every mass set to 25 u, melted the middle of the stack at 5000 K, held it at 3200 K for 4.5 ps, cooled it to 1400 K in 9 ps and then to 100 K, and relaxed it. r²SCAN at 500 eV (PAW, Γ point, dipole correction) then relaxed it for up to 12 steps, towards 0.12 eV/Å. Atoms tagged 0 stayed where the potentials put them, and those tagged 2 moved as one body. The undoped stacks' and crystalline oxides' values were calculated beforehand in the DFT code, with the same PAW files. A threshold shift is the vacuum step of a blank, which is the same stack with a layer of HfO₂, less this stack's. In trials with P alone, no chain of bonds joined the silica to the hafnia in 3 of 16 cells. The shift of such a cell is that of two separate faces with the oxide between them, and not of a bonded gate stack.", "check_against_measurements": "This method missed its check: for six elements, differences between mean shifts were 0.32 V off, where 0.25 was allowed and predicting no change gives 0.44. That supports a large change's direction, and not its size. The other quantities are unchecked. No measured shift was compared for In. No measured shift was compared for P.", "limits": "There is no silicon channel, gate metal or fixed charge, and the layer was put at the interface by hand. The potentials have no explicit long-range electrostatics. PET-MAD's energies favour large dipoles more than r²SCAN's do, so it probably exaggerates differences between layers. The slab's free faces can set its gap. The melt's height is fixed by an assumed volume for each oxide, which the added thickness mostly repeats.", "note": "This is one small glass. Its step scatters from glass to glass by 0.6 to 1.2 V, depending on the layer, so only the mean of many is a prediction. A state's shares are as the DFT code divides it among the atoms, and another division would give other shares.", "zero_of_the_shifts": "The blank only adds HfO₂ to HfO₂, which should shift nothing, yet its vacuum step lies 0.26 ± 0.05 V from that of the stack with no layer, for an unknown cause. So the zero of these shifts is unsure by about that much, and those from the blank were mostly more negative than the measured ones.", "threshold_shift_of_all_cells_V": {"mean": -0.354, "standard_error": 0.098, "cells": 124, "mean_from_the_stack_with_no_layer": -0.081}, "r2SCAN": {"vacuum_step_hafnia_less_silica_eV": 0.188, "slab_gap_eV": 2.816, "highest_filled_state_shares": {"O": 0.95, "Si": 0.0, "Hf": 0.05, "P": 0.0, "In": 0.0}, "lowest_empty_state_shares": {"O": 0.56, "Si": 0.08, "Hf": 0.02, "P": 0.03, "In": 0.31}, "threshold_shift_V": -1.833, "largest_force_left_eV_per_angstrom": 0.035, "dopants": {"In": {"effective_coordination_number": 4.21, "oxygen_bond_angstrom": 2.063, "share_of_its_oxygens_on_Si": 0.33, "share_of_its_oxygens_on_Hf": 0.33}, "P": {"effective_coordination_number": 3.83, "oxygen_bond_angstrom": 1.54, "share_of_its_oxygens_on_Si": 0.0, "share_of_its_oxygens_on_Hf": 0.78}}, "Si_O_Si_bridges": 45, "oxygens_on_one_Si": 5, "O_O_bonds": 0}, "structure_from_the_learned_potentials": {"cell_angstrom": [10.5, 10.5, 30.0], "elements": "O Si Si O O Si Si O O Si O O Si O O O O O Si O O O O O O O O O Si O O Si O O O Si Si O O O Si O O O Si O O Si O O Si Si Si O Si O O O O Si O O Si Si Si O Si Si O O O O O O Hf O Hf Hf O O O O Hf Hf O Hf O O O O O O Hf Hf O O Hf Hf O O Hf O O Hf Hf O O O O Hf Hf O O Hf O O Hf O O O O O Hf O O Hf O Hf O Hf O O O O Hf O O O Hf O O O O Hf O P In P In O O P O O O P O P O O O O O O O P O O O O", "tags": "01110100000101101000111101010101000000001111011110100011100101011101100111221122212122111222121122112212222111121121112212121211122222121122112111111111111111111111111111", "positions_angstrom": [[0.079, 10.281, 7.647], [6.71, 1.306, 11.281], [7.327, 5.567, 10.123], [1.167, 3.664, 9.825], [1.404, 2.57, 7.443], [6.922, 3.488, 9.043], [5.028, 10.358, 7.011], [2.867, 2.865, 5.333], [10.083, 4.404, 7.666], [9.795, 4.608, 6.055], [2.537, 8.238, 8.415], [6.371, 2.269, 9.962], [1.362, 2.436, 5.821], [8.853, 8.372, 11.828], [4.029, 9.608, 11.125], [9.0, 10.304, 5.488], [1.518, 6.527, 10.059], [5.268, 10.115, 8.59], [1.043, 3.939, 8.243], [8.203, 4.44, 5.704], [8.424, 9.291, 9.188], [8.105, 4.113, 10.095], [0.247, 2.494, 11.934], [0.112, 8.588, 9.97], [4.459, 1.349, 6.707], [10.393, 10.388, 12.374], [0.972, 0.906, 5.431], [5.368, 7.871, 9.926], [0.024, 10.211, 6.009], [1.387, 5.04, 12.112], [4.045, 9.175, 6.478], [3.923, 8.708, 12.476], [6.815, 3.069, 7.487], [0.403, 8.743, 5.488], [2.076, 5.134, 7.848], [9.358, 0.05, 8.699], [3.682, 5.298, 8.07], [0.218, 3.483, 5.294], [10.279, 6.094, 5.605], [7.656, 1.917, 5.368], [4.778, 6.528, 10.614], [0.887, 7.754, 12.226], [6.366, 5.067, 8.88], [2.881, 2.965, 11.847], [0.621, 7.326, 6.228], [3.946, 5.519, 9.68], [5.253, 8.434, 13.296], [5.305, 9.505, 10.077], [6.537, 10.252, 10.788], [2.228, 7.192, 6.017], [10.178, 8.79, 12.673], [4.264, 2.882, 6.179], [7.805, 0.562, 6.233], [8.265, 0.832, 7.778], [9.833, 1.205, 11.532], [5.663, 1.506, 12.447], [6.137, 5.874, 11.26], [6.435, 10.212, 6.229], [4.238, 3.925, 7.436], [1.752, 6.537, 11.651], [4.31, 6.599, 7.316], [8.389, 6.756, 9.901], [3.308, 7.849, 7.026], [1.442, 3.51, 11.428], [1.142, 7.731, 9.06], [9.944, 0.912, 9.928], [7.058, 3.302, 5.916], [9.018, 8.21, 10.216], [0.767, 6.934, 16.428], [5.545, 3.432, 5.299], [0.199, 7.421, 7.813], [8.256, 1.465, 11.803], [7.534, 5.499, 19.883], [3.108, 6.48, 18.513], [4.239, 3.819, 23.18], [0.357, 3.822, 24.654], [1.906, 7.903, 18.115], [9.132, 6.437, 15.82], [5.654, 5.574, 22.697], [3.124, 5.569, 22.892], [2.799, 0.318, 24.702], [5.978, 4.002, 13.787], [6.902, 2.068, 24.28], [7.251, 4.187, 18.123], [8.376, 5.569, 22.892], [6.903, 9.068, 24.28], [0.221, 7.446, 19.066], [9.938, 0.522, 20.985], [6.732, 0.296, 20.661], [8.048, 7.317, 24.704], [5.608, 3.822, 24.652], [5.652, 2.072, 22.695], [3.004, 0.796, 19.551], [1.654, 9.066, 24.282], [7.489, 5.807, 14.807], [4.235, 2.202, 19.319], [1.653, 5.568, 24.282], [4.24, 7.319, 23.181], [9.018, 0.244, 16.625], [8.606, 5.784, 17.568], [1.653, 2.068, 24.28], [0.357, 0.322, 24.653], [8.567, 3.301, 16.82], [9.49, 3.819, 23.18], [9.489, 7.32, 23.18], [0.357, 7.323, 24.656], [0.402, 2.073, 22.696], [0.55, 9.404, 16.967], [9.334, 7.6, 21.052], [1.595, 8.798, 15.012], [5.586, 5.633, 20.568], [3.126, 9.068, 22.892], [2.509, 5.049, 16.142], [4.361, 5.753, 17.145], [8.049, 0.318, 24.703], [7.21, 2.909, 19.546], [8.544, 7.105, 19.253], [4.814, 3.908, 21.129], [2.798, 7.316, 24.705], [3.125, 2.071, 22.891], [6.9, 8.088, 19.511], [8.375, 9.07, 22.892], [9.891, 2.006, 17.037], [2.799, 3.818, 24.706], [5.55, 7.256, 17.016], [9.489, 0.32, 23.179], [4.122, 0.198, 21.048], [5.636, 9.226, 20.489], [1.476, 1.837, 20.313], [4.238, 0.32, 23.179], [5.607, 0.323, 24.653], [0.404, 5.573, 22.698], [8.375, 2.07, 22.89], [5.606, 7.322, 24.656], [0.104, 9.054, 20.506], [0.404, 9.072, 22.696], [5.948, 1.487, 17.463], [2.748, 9.151, 13.436], [6.904, 5.568, 24.282], [5.654, 9.072, 22.697], [4.65, 7.351, 21.006], [5.352, 4.916, 18.651], [8.049, 3.818, 24.704], [5.784, 2.069, 20.542], [3.449, 2.343, 15.042], [1.44, 5.846, 15.445], [4.356, 2.775, 13.204], [9.542, 9.473, 17.304], [4.999, 8.206, 15.32], [3.501, 7.052, 11.74], [3.336, 0.95, 17.148], [6.117, 5.038, 14.88], [10.033, 1.814, 18.918], [5.19, 10.157, 15.957], [2.987, 8.333, 16.348], [4.993, 0.392, 17.259], [6.02, 4.415, 16.31], [10.433, 1.958, 20.449], [1.884, 0.346, 15.142], [0.1, 5.138, 15.081], [1.35, 2.315, 16.501], [1.888, 9.411, 19.55], [9.791, 3.237, 20.894], [10.124, 8.484, 14.278], [9.314, 9.51, 18.824], [2.506, 1.512, 15.873], [1.991, 6.728, 14.329], [8.779, 8.239, 16.784], [4.896, 5.98, 14.855], [4.659, 10.012, 18.528]]}, "structure_after_r2SCAN": {"cell_angstrom": [10.5, 10.5, 30.0], "elements": "O Si Si O O Si Si O O Si O O Si O O O O O Si O O O O O O O O O Si O O Si O O O Si Si O O O Si O O O Si O O Si O O Si Si Si O Si O O O O Si O O Si Si Si O Si Si O O O O O O Hf O Hf Hf O O O O Hf Hf O Hf O O O O O O Hf Hf O O Hf Hf O O Hf O O Hf Hf O O O O Hf Hf O O Hf O O Hf O O O O O Hf O O Hf O Hf O Hf O O O O Hf O O O Hf O O O O Hf O P In P In O O P O O O P O P O O O O O O O P O O O O", "tags": "01110100000101101000111101010101000000001111011110100011100101011101100111221122212122111222121122112212222111121121112212121211122222121122112111111111111111111111111111", "positions_angstrom": [[0.079, 10.281, 7.647], [6.74, 1.362, 11.295], [7.277, 5.593, 10.122], [1.176, 3.665, 9.819], [1.404, 2.57, 7.443], [6.922, 3.506, 9.041], [5.028, 10.358, 7.011], [2.867, 2.865, 5.333], [10.083, 4.404, 7.666], [9.795, 4.608, 6.055], [2.537, 8.238, 8.415], [6.396, 2.268, 9.935], [1.362, 2.436, 5.821], [8.783, 8.423, 11.81], [3.893, 9.714, 10.979], [9.0, 10.304, 5.488], [1.486, 6.526, 10.054], [5.268, 10.115, 8.59], [1.043, 3.939, 8.243], [8.203, 4.44, 5.704], [8.401, 9.314, 9.191], [8.077, 4.15, 10.107], [0.339, 2.461, 11.919], [0.09, 8.597, 9.961], [4.459, 1.349, 6.707], [10.388, 10.375, 12.351], [0.972, 0.906, 5.431], [5.345, 7.933, 9.976], [0.024, 10.211, 6.009], [1.438, 5.021, 12.112], [4.045, 9.175, 6.478], [3.726, 8.9, 12.376], [6.815, 3.069, 7.487], [0.403, 8.743, 5.488], [2.076, 5.134, 7.848], [9.358, 0.05, 8.699], [3.682, 5.298, 8.07], [0.218, 3.483, 5.294], [10.279, 6.094, 5.605], [7.656, 1.917, 5.368], [4.723, 6.596, 10.632], [0.714, 7.634, 12.224], [6.344, 5.072, 8.862], [2.997, 3.019, 11.775], [0.621, 7.326, 6.228], [3.932, 5.566, 9.677], [5.05, 8.756, 13.22], [5.261, 9.568, 10.089], [6.465, 10.307, 10.851], [2.228, 7.192, 6.017], [10.124, 8.788, 12.656], [4.264, 2.882, 6.179], [7.805, 0.562, 6.233], [8.265, 0.832, 7.778], [9.881, 1.205, 11.511], [5.769, 1.714, 12.485], [6.085, 5.91, 11.245], [6.435, 10.212, 6.229], [4.238, 3.925, 7.436], [1.71, 6.532, 11.651], [4.31, 6.599, 7.316], [8.338, 6.781, 9.892], [3.308, 7.849, 7.026], [1.519, 3.498, 11.412], [1.133, 7.737, 9.062], [9.978, 0.911, 9.906], [7.058, 3.302, 5.916], [8.987, 8.223, 10.213], [0.866, 7.399, 16.405], [5.545, 3.432, 5.299], [0.199, 7.421, 7.813], [8.304, 1.477, 11.765], [7.752, 6.013, 19.843], [3.233, 7.033, 18.453], [4.46, 4.463, 23.096], [0.578, 4.466, 24.571], [2.034, 8.451, 18.069], [9.204, 6.915, 15.714], [5.876, 6.218, 22.613], [3.346, 6.213, 22.808], [3.02, 0.962, 24.619], [6.045, 4.366, 13.768], [7.124, 2.712, 24.197], [7.401, 4.751, 18.063], [8.597, 6.214, 22.809], [7.125, 9.712, 24.197], [0.384, 8.001, 19.014], [10.131, 1.139, 20.88], [6.9, 0.89, 20.524], [8.269, 7.962, 24.62], [5.829, 4.466, 24.568], [5.873, 2.716, 22.611], [3.183, 1.39, 19.432], [1.875, 9.711, 24.198], [7.535, 6.223, 14.744], [4.409, 2.792, 19.18], [1.874, 6.212, 24.199], [4.461, 7.964, 23.098], [9.045, 0.733, 16.55], [8.75, 6.324, 17.504], [1.874, 2.712, 24.197], [0.579, 0.966, 24.57], [8.66, 3.858, 16.692], [9.712, 4.463, 23.097], [9.711, 7.965, 23.097], [0.578, 7.968, 24.573], [0.624, 2.717, 22.613], [0.594, 9.892, 16.832], [9.51, 8.221, 20.978], [1.586, 9.156, 14.962], [5.813, 6.293, 20.511], [3.347, 9.712, 22.809], [2.552, 5.447, 16.226], [4.455, 6.199, 17.128], [8.27, 0.962, 24.619], [7.374, 3.4, 19.39], [8.727, 7.633, 19.205], [5.057, 4.539, 21.034], [3.019, 7.96, 24.621], [3.346, 2.715, 22.808], [7.033, 8.544, 19.511], [8.596, 9.714, 22.808], [9.913, 2.506, 16.925], [3.02, 4.462, 24.622], [5.624, 7.713, 16.931], [9.71, 0.964, 23.095], [4.312, 0.833, 20.941], [5.818, 9.82, 20.416], [1.65, 2.443, 20.16], [4.46, 0.964, 23.096], [5.828, 0.968, 24.569], [0.626, 6.218, 22.614], [8.597, 2.714, 22.807], [5.828, 7.966, 24.572], [0.267, 9.671, 20.438], [0.625, 9.716, 22.613], [6.018, 2.003, 17.215], [2.444, 9.354, 13.163], [7.125, 6.212, 24.198], [5.875, 9.716, 22.614], [4.801, 7.981, 20.944], [5.537, 5.509, 18.617], [8.27, 4.462, 24.621], [5.934, 2.671, 20.458], [3.482, 2.787, 14.942], [1.512, 6.242, 15.491], [4.495, 3.061, 13.166], [9.595, 9.972, 17.232], [5.023, 8.631, 15.256], [3.425, 7.137, 11.712], [3.392, 1.409, 17.038], [6.174, 5.431, 14.845], [10.19, 2.394, 18.791], [5.235, 10.602, 15.817], [3.041, 8.813, 16.215], [5.091, 0.879, 17.106], [6.1, 4.844, 16.281], [10.614, 2.569, 20.319], [2.084, 0.679, 14.967], [0.17, 5.544, 15.126], [1.348, 2.643, 16.288], [2.029, 10.009, 19.434], [9.989, 3.846, 20.768], [10.055, 8.565, 14.274], [9.435, 10.05, 18.755], [2.567, 1.89, 15.738], [2.084, 7.055, 14.335], [8.838, 8.722, 16.762], [4.944, 6.358, 14.802], [4.805, 10.543, 18.409]]}, "run_times": ["melt and quench of 2 cells with the learned potential PET-MAD, 64 runs (170 atoms): 2,141 to 4,055 s each on 4 vCPUs (AMD EPYC, Intel Xeon).", "r²SCAN relaxation, 128 runs (170 atoms): 120 to 1,456 s each on 16 vCPUs (AMD EPYC, Intel Xeon).", "HSE06 single point, 4 runs (170 atoms): 403 to 1,291 s each on 16 vCPUs (AMD EPYC, Intel Xeon)."]}